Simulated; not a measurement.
{"formula": "Sr3Ca5Mn8O24", "space_group": "P4/mmm", "property": "magnetocrystalline anisotropy and orbital moments", "method": {"name": "r²SCAN with spin–orbit coupling, in the projected form, by second variation, without the spins' canting", "program": "dft", "known_error": "On insulators with first-row d³ or high-spin d⁵ ions in our tests, it missed the measured anisotropy by up to 0.35 meV per magnetic atom. On eight of those in the DFT code, second variation missed by up to 0.13 meV, which was half of that crystal's measured value, and gave the wrong sign for one with a tiny anisotropy. r²SCAN has no unique form for spins that can tilt. On 60 random magnets with small cells, in the DFT code but with older PAW data and coarser k-meshes, the spin–orbit part in its multicollinear form, which we trust less, differed from the projected form's by a median of 21%, and had the other sign for 6."}, "notes": ["Spin–orbit coupling is added to the collinear state by second variation. In r²SCAN the spin moments within atomic spheres are Mn ±2.38 μB. This calculation leaves out the U, so its moments and gap differ from the ground state's. Without spin–orbit coupling, and on a rough k-mesh, the gap is about 1.1 eV.", "The anisotropy is for 0 K, and includes the dipolar energy. We haven't tested the orbital moments against measurements.", "The remaining notes are on the crystal's structure and ground state.", "In our tests on oxides, the gap in r²SCAN with a U missed measured ones by 0.5 eV on average, and was about as often too wide as too narrow.", "r²SCAN+U can choose the wrong magnetic order, or give one to a crystal that really has none."], "caution": "Some of these results are doubtful; see the notes after them.", "structure": {"cell": {"a": 7.54, "c": 7.446}, "sites": [["Sr", "1a", 0, 0, 0], ["Sr", "2f", 0, 0.5, 0], ["Ca", "1b", 0, 0, 0.5], ["Ca", "1c", 0.5, 0.5, 0], ["Ca", "1d", 0.5, 0.5, 0.5], ["Ca", "2e", 0, 0.5, 0.5], ["Mn", "8r", 0.2517, 0.2517, 0.2527], ["O", "4j", 0.2282, 0.2282, 0], ["O", "4k", 0.2808, 0.2808, 0.5], ["O", "8s", 0.2526, 0, 0.2844], ["O", "8t", 0.2536, 0.5, 0.2243]], "relaxed_in": "r²SCAN+U (U = 1.7 eV on Mn)", "starting_structure": "a calculated one from the Materials Project"}, "values": {"anisotropy_constant_MJ_per_m3": -0.013, "anisotropy_energy_meV_per_magnetic_atom": -0.0044, "easy_plane_at_right_angles_to": "c", "direction_is_clear_of_the_known_error": false, "orbital_moments_μB": {"spins along c": {"Mn": -0.015}, "spins along a": {"Mn": -0.015}}}, "ground_state": {"method": "r²SCAN+U", "program": "dft", "energy_above_hull_meV_per_atom": 44, "magnetic_order": "antiferromagnetic"}, "notes_on_the_results": {"notes": ["In the calculated order, spins are opposed in all of the Mn–Mn pairs at 3.68 Å and in all at 3.74 Å. The real crystal's pattern can be another.", "The spins come out lying in the plane at right angles to c. Along c they cost 0.0044 meV per magnetic atom more, so K = −0.0133 MJ/m³, to within about 0.0028 from the k-points and their smearing. K is less than semilocal functionals usually miss by in an insulator, so which direction is easier isn't settled.", "In meV per magnetic atom, the energy along a less that along c is made of −0.0037 from spin–orbit coupling in second variation and −0.0006 from the dipolar fields between the atoms (without a sample's shape). Half the change in each element's spin–orbit energy is Sr +0.0011, Ca −0.0001, Mn −0.0037, O −0.0009. That splits what two elements cause together equally between them, and would add up to the first part if second order were exact.", "Orbital moments are means over a site's atoms, projected on orthogonalised (Löwdin) atomic orbitals, in second variation, and positive where parallel to the atom's spin.", "The dipolar part is summed over the spin density of the run without spin–orbit coupling. It leaves out each atom's field on itself, taking an atom to be all the points that lie nearest to it. With touching spheres as the atoms, it would be −0.0014 meV per magnetic atom, in place of −0.0006.", "In its projected form, r²SCAN sees the spin density only along the direction that is being tested, so a tilt of the spins away from that direction has no exchange field. Symmetry lets the spins cant when they lie along some of these directions. The projected form leaves out the energy of that canting, which can exceed the whole anisotropy, and reverse its sign. Second variation in the multicollinear form, which includes canting but can also give an ion a false anisotropy, above all one of spin ½, would make the whole energy along a less that along c +0.0130 meV per magnetic atom, in place of −0.0044, and c the easiest direction.", "The finest k-mesh has 216 points, with a smearing of 0.05 eV. The directions are compared by their free energies at that smearing. The PAW data and the cutoff, of 594 eV, are the defaults of the DFT code."]}, "run_times": {"this_property": ["r²SCAN single point (40 atoms, 3×3×3 k-mesh, spin-polarised): 53 s on 8 vCPUs (Intel Xeon).", "NumPy and SciPy, dipolar sum over the spin density: 75 s on 8 vCPUs (Intel Xeon).", "r²SCAN single point with force-theorem magnetic anisotropy, continued from the converged state, 2 runs (40 atoms, 3×3×3 k-mesh, 6×6×6 k-mesh for the non-self-consistent bands, spin-polarised): 7.8 to 8.0 min each on 8 vCPUs (Intel Xeon).", "Together these used 2.4 vCPU-hours."]}}